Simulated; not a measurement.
{"title": "SiH₃CH₃(g) → SiH₃* + CH₃*, at two bonded surface atoms (bare Ge and bare Ge) on otherwise H-covered Ge(110)", "sort": "dissociative adsorption", "process": "epitaxy on Ge from the vapour, or its doping, pretreatment or contamination", "equation": "SiH₃CH₃(g) → SiH₃* + CH₃*", "surface": "H-covered Ge(110): unreconstructed. Each dangling bond bears H, except at the reacting site. The site is two bonded surface atoms (Ge and Ge), which are bare. What it costs to uncover a site isn't counted. In the equation, * marks a group on the surface.", "molecules": ["methylsilane"], "series": [{"series": "dissociative adsorption, as the reaction changes (crystal: Ge; face: (110); cover of the other sites: H; at two bonded surface atoms (bare Ge and bare Ge))", "what_changes": "the reaction", "here": "SiH₃CH₃(g) → SiH₃* + CH₃*"}, {"series": "dissociative adsorption, as the crystal changes (reaction: SiH₃CH₃(g) → SiH₃* + CH₃*; face: (110); cover of the other sites: H; site: two bonded surface atoms)", "what_changes": "the crystal", "here": "Ge, at two bonded surface atoms (bare Ge and bare Ge)"}, {"series": "dissociative adsorption, as the face changes (reaction: SiH₃CH₃(g) → SiH₃* + CH₃*; crystal: Ge; cover of the other sites: H)", "what_changes": "the face", "here": "(110), at two bonded surface atoms (bare Ge and bare Ge)"}], "method": {"slab": "The slab has 5 atomic layers, and was built at the bulk's r²SCAN+rVV10 lattice constants. Its lowest layer is held, as is the underside's ending of H. The top's reconstruction and cover were chosen, and weren't tested against others. For this record DFT relaxed all but the 24 held atoms of the slab's 82 (Ge₆₀H₂₂), in a periodic cell of 12.00 by 11.31 Å at 90° (1.36 nm²) that is 27.5 Å high.", "dft": "Plane-wave PAW DFT in our DFT code, with a cutoff of 510 eV (around which the plane waves fade out), a 2×2 mesh of k-points shifted from Γ by 0.5 and 0.5 of a step, Gaussian smearing of 0.02 eV and a dipole correction. Each gas is one molecule in a box, at the same cutoff. Structures were converged on r²SCAN+rVV10's own forces, to 0.03 eV/Å unless a doubt says otherwise, by our optimiser, in which a learned potential only chooses the next point. Each energy is then a single point with a search for lower electronic states, magnetic ones included. The values in HSE06-D3(BJ), rev-vdW-DF2 and RPBE are such single points on r²SCAN+rVV10's structures, and not those methods' own minima or saddles. RPBE has no dispersion term, so can put a state that dispersion binds, as it does a large adsorbed molecule, far too high.", "search": "Paths were searched with the potential PET-MAD (PET-MAD-S 1.6, learned from r²SCAN without spin), with D3(BJ) added. From 2 choices of reacting atoms it relaxed 103 poses with the bonds half made, tried to climb from 10 of them to saddles, and drove the bonds from 10 other starts, and found 8 paths, repeats included. 3 of the lowest paths were then tried in DFT. The record gives one that runs downhill from the gas if there is one, and otherwise the lowest, preferring those without side reactions. Each saddle has a negative curvature in DFT, and was followed down on both sides. A lower path, or another reaction altogether, may exist. Any barrier between the gas and the path's start wasn't searched for in DFT.", "clusters": "A value “on a cluster” is the slab's in HSE06-D3(BJ), plus the named method's less HSE06-D3(BJ)'s on CH18Ge6Si, which is cut from each structure around the reacting atoms, with H on its 10 cut bonds. A gas is its own cluster. Those runs are our DFT code's, all-electron and scalar-relativistic, with the functionals in x2c-TZVPPall with added diffuse functions, and with no counterpoise correction. CCSD(T) is on restricted Hartree–Fock orbitals, with a frozen core and frozen natural orbitals, in x2c-TZVPPall, and MP2 adds the step to x2c-QZVPPall with diffuse functions, without extrapolating. Whatever the cluster leaves out, such as most of a molecule's binding by dispersion, stays the hybrid's. As a test of the cut, the change from r²SCAN+rVV10 to HSE06-D3(BJ) in the barrier differs by 0.01 eV between cluster and slab, or 1% of that value.", "zero_point_terms": "They are harmonic, from the vibrations of 16 atoms at and around the reacting bonds, with all the others held. Each is for r²SCAN+rVV10's own states, and needn't suit a method whose value is between others.", "warnings": "The optimiser's points go through the program's interface for dynamics, which can warn of a trajectory's energy whenever the search jumps to an unrelated structure. A real change of electronic state at a given structure shows against its single point, and is then listed as a doubt."}, "known_errors": ["This sort of step missed our check against measurements. Against 3 measured activation energies of hydrides' and HCl's sticking on Si(001) and Ge(001), with zero-point terms added and the lowest of our mechanisms for each, r²SCAN+rVV10 was off by 0.33 eV on average (98% of their mean size), and too low in each. On the same structures the error was 0.26 eV (77%) in HSE06-D3(BJ), 0.21 eV (62%) in rev-vdW-DF2, 0.19 eV (57%) in RPBE. An apparent activation energy of sticking is only a rough measure of the saddle's energy from the gas.", "In 94 random steps of this kind, a second search with two to four times the tries found a path more than 0.1 eV lower, or one with no barrier, in 6, where barriers averaged 1.0 eV. Six slower ones hadn't ended, and neither search can find a mechanism that wasn't among its routes.", "On our structures, mostly of non-metals, VASP's single points repeated 133 of r²SCAN+rVV10's barriers to 0.008 eV on average (1% of their mean size), and 159 reaction energies to 0.012 eV (1%). A finer k-mesh moved such values by under 0.01 eV on average (under 1%), and by 0.17 eV at most.", "Energies are electronic ones, extrapolated to no smearing, with no zero-point, thermal or entropy terms and no spin–orbit coupling. They hold for this slab and coverage, and the slab's size wasn't varied for this case."], "reacting_bonds": {"site_and_mechanism": "SiH₃ goes to a surface Ge atom and CH₃ to the other", "bonds_to_form": ["Si83–Ge8", "C84–Ge4"], "bonds_to_break": ["Si83–C84"]}, "outcome": "One saddle was found on the path.", "values": [{"quantity": "barrier", "definition": "The energy of the saddle less that of the adsorbed complex. The path itself starts 0.19 eV above the latter, and no barrier between those two was calculated.", "eV": {"r²SCAN+rVV10": 1.62, "CCSD(T) on a cluster": 1.73, "HSE06-D3(BJ)": 1.65, "rev-vdW-DF2": 1.69, "RPBE": 1.87, "ωB97M-V on a cluster": 1.73}, "agreement": "The slab's 3 methods with dispersion span 0.07 eV, or 4% of r²SCAN+rVV10's value.", "zero_point_term_to_add_eV": {"r²SCAN+rVV10": 0.01}}, {"quantity": "saddle's energy from the gas", "definition": "The energy of the saddle less that of the reactants apart. It's negative where the saddle lies below the gas's level.", "eV": {"r²SCAN+rVV10": 1.21, "CCSD(T) on a cluster": 1.29, "HSE06-D3(BJ)": 1.09, "rev-vdW-DF2": 1.33, "RPBE": 2.05, "ωB97M-V on a cluster": 1.25}, "agreement": "The slab's 3 methods with dispersion agree on the sign, and span 0.24 eV, or 20% of r²SCAN+rVV10's value. RPBE, without dispersion, has the same sign as r²SCAN+rVV10.", "zero_point_term_to_add_eV": {"r²SCAN+rVV10": 0.03}}, {"quantity": "reverse barrier", "definition": "The energy of the saddle less that of the path's end.", "eV": {"r²SCAN+rVV10": 2.71, "CCSD(T) on a cluster": 2.97, "HSE06-D3(BJ)": 2.78, "rev-vdW-DF2": 2.44, "RPBE": 2.52, "ωB97M-V on a cluster": 2.88}, "agreement": "The slab's 3 methods with dispersion span 0.34 eV, or 13% of r²SCAN+rVV10's value.", "zero_point_term_to_add_eV": {"r²SCAN+rVV10": -0.01}}, {"quantity": "largest rise", "definition": "Each method's own largest rise from one state to a later one, between the reactants and the products, among the states that it calculated. In r²SCAN+rVV10 it's from the adsorbed complex to the saddle.", "eV": {"r²SCAN+rVV10": 1.62, "CCSD(T) on a cluster": 1.73, "HSE06-D3(BJ)": 1.65, "rev-vdW-DF2": 1.69, "RPBE": 2.05, "ωB97M-V on a cluster": 1.73}, "agreement": "The slab's 3 methods with dispersion span 0.07 eV, or 4% of r²SCAN+rVV10's value.", "zero_point_term_to_add_eV": {"r²SCAN+rVV10": 0.01}}, {"quantity": "adsorption energy", "definition": "The energy of the adsorbed complex less that of the reactants apart. It's negative where the gas binds, before it reacts. Only places near the reacting sites were searched.", "eV": {"r²SCAN+rVV10": -0.42, "CCSD(T) on a cluster": -0.44, "HSE06-D3(BJ)": -0.55, "rev-vdW-DF2": -0.36, "RPBE": 0.18, "ωB97M-V on a cluster": -0.49}, "agreement": "The slab's 3 methods with dispersion agree on the sign, and span 0.19 eV, or 45% of r²SCAN+rVV10's value. RPBE, without dispersion, has the opposite sign to r²SCAN+rVV10.", "zero_point_term_to_add_eV": {"r²SCAN+rVV10": 0.02}}, {"quantity": "reaction energy", "definition": "The energy of the path's end less that of the reactants apart. It's negative where the step releases energy. The product is the minimum in which this path ends, and may not be the lowest.", "eV": {"r²SCAN+rVV10": -1.51, "CCSD(T) on a cluster": -1.68, "HSE06-D3(BJ)": -1.69, "rev-vdW-DF2": -1.11, "RPBE": -0.47, "ωB97M-V on a cluster": -1.63}, "agreement": "The slab's 3 methods with dispersion agree on the sign, and span 0.58 eV, or 38% of r²SCAN+rVV10's value. RPBE, without dispersion, has the same sign as r²SCAN+rVV10.", "zero_point_term_to_add_eV": {"r²SCAN+rVV10": 0.03}}], "rate_constants": {"about": "log₁₀ of rates in s⁻¹ over one saddle at one site, by harmonic transition-state theory. Each takes its method's energies, and r²SCAN+rVV10's quantum vibrations of the atoms that the zero-point terms cover, with those under 50 cm⁻¹ raised to that. The spread is that of the methods with dispersion. It isn't the whole error, since tunnelling, other paths, anharmonic motion and the other atoms' entropy are left out. None is given where a barrier is too low for the theory, or from a molecule that the method binds by under 3kT. They haven't been checked against measurements, and aren't rates of growth or etching.", "tables": [{"of": "From the gas over the saddle. It's for a free site and an ideal gas at 1 Torr, and holds while adsorbed molecules mostly desorb again. None is given where they would mostly fill the site.", "rates": [{"celsius": 300, "log10_per_second": {"r²SCAN+rVV10": -9.9, "CCSD(T) on a cluster": -10.6, "HSE06-D3(BJ)": -8.8, "rev-vdW-DF2": -10.9, "RPBE": -17.3, "ωB97M-V on a cluster": -10.2}, "spread_in_decades": 2.1}, {"celsius": 400, "log10_per_second": {"r²SCAN+rVV10": -8.2, "CCSD(T) on a cluster": -8.8, "HSE06-D3(BJ)": -7.3, "rev-vdW-DF2": -9.1, "RPBE": -14.5, "ωB97M-V on a cluster": -8.5}, "spread_in_decades": 1.8}, {"celsius": 500, "log10_per_second": {"r²SCAN+rVV10": -6.9, "CCSD(T) on a cluster": -7.5, "HSE06-D3(BJ)": -6.1, "rev-vdW-DF2": -7.7, "RPBE": -12.4, "ωB97M-V on a cluster": -7.2}, "spread_in_decades": 1.6}]}, {"of": "From the adsorbed complex over the saddle. The molecule can desorb instead, so this doesn't rank gases by how readily they react.", "rates": [{"celsius": 300, "log10_per_second": {"r²SCAN+rVV10": -2.7, "CCSD(T) on a cluster": -3.6, "HSE06-D3(BJ)": -2.9, "rev-vdW-DF2": -3.3, "RPBE": null, "ωB97M-V on a cluster": -3.6}, "spread_in_decades": 0.9}, {"celsius": 400, "log10_per_second": {"r²SCAN+rVV10": -0.6, "CCSD(T) on a cluster": -1.4, "HSE06-D3(BJ)": -0.7, "rev-vdW-DF2": -1.0, "RPBE": null, "ωB97M-V on a cluster": -1.4}, "spread_in_decades": 0.8}, {"celsius": 500, "log10_per_second": {"r²SCAN+rVV10": 1.0, "CCSD(T) on a cluster": 0.3, "HSE06-D3(BJ)": 0.9, "rev-vdW-DF2": 0.6, "RPBE": null, "ωB97M-V on a cluster": 0.3}, "spread_in_decades": 0.7}]}, {"of": "Backwards from the path's end over the saddle.", "rates": [{"celsius": 300, "log10_per_second": {"r²SCAN+rVV10": -11.4, "CCSD(T) on a cluster": -13.6, "HSE06-D3(BJ)": -12.0, "rev-vdW-DF2": -9.0, "RPBE": -9.7, "ωB97M-V on a cluster": -12.8}, "spread_in_decades": 4.6}, {"celsius": 400, "log10_per_second": {"r²SCAN+rVV10": -7.8, "CCSD(T) on a cluster": -9.8, "HSE06-D3(BJ)": -8.3, "rev-vdW-DF2": -5.8, "RPBE": -6.4, "ωB97M-V on a cluster": -9.1}, "spread_in_decades": 4.0}, {"celsius": 500, "log10_per_second": {"r²SCAN+rVV10": -5.2, "CCSD(T) on a cluster": -6.9, "HSE06-D3(BJ)": -5.7, "rev-vdW-DF2": -3.4, "RPBE": -4.0, "ωB97M-V on a cluster": -6.3}, "spread_in_decades": 3.5}]}]}, "states": {"about": "All of these are r²SCAN+rVV10's, unless a key names another method. An atom's number is its place in the cell, and a bonded neighbour is any atom within about 1.3 times the sum of the covalent radii, which at a saddle can be a mere contact. Energies count from the surface before the step, with any arriving gas far away. An imaginary wavenumber is from DFT's curvature along a direction that the optimiser's model gave, so its size is a lower limit. Stiff vibrations are the harmonic ones above 1300 cm⁻¹, of the atoms around the reacting bonds alone. Bader's charges are left out where their basins were doubtful, and on a slab with covalent bonds between like atoms, where their signs can mislead. Löwdin's are on another scale, and are too positive by the electrons that their orbitals miss, as their mean shows. A slab's gap and edges are those of the whole thin slab at its k-points, surface states and underside included, so they aren't the material's own. Those points omit Γ, so they can overstate even the slab's gap, and serve only to compare states. Where a molecule has no bound empty level, its LUMO is a state of its box. The dipole is the whole cell's, and is positive where its positive end is on top.", "in_order": [{"state": "the surface before the step", "is": "a minimum", "stiff_vibrations_per_cm": [2015, 2043], "bonded_neighbours_Å": {"Ge4": "Ge8 2.43, Ge7 2.43, Ge16 2.43", "Ge8": "Ge4 2.43, Ge5 2.50, Ge20 2.57"}, "loewdin_charges_e": {"Ge4": 0.18, "Ge8": -0.08, "mean of all atoms": 0.03}, "gap_eV": {"r²SCAN+rVV10": 0.98, "HSE06-D3(BJ)": 1.33}, "band_edges_from_the_vacuum_eV": {"r²SCAN+rVV10": {"highest_filled": -5.0, "lowest_empty": -4.02}, "HSE06-D3(BJ)": {"highest_filled": -5.14, "lowest_empty": -3.81}}, "dipole_e_Å": -0.06}, {"state": "the arriving gas", "is": "a molecule of SiCH₆", "lengths_Å": {"Si83–C84": 1.87}, "stiff_vibrations_per_cm": [1457, 1458, 2216, 2217, 2221, 3039, 3117, 3118], "bonded_neighbours_Å": {"Si83": "H90 1.48, H89 1.48, H88 1.48, C84 1.87", "C84": "H86 1.09, H87 1.09, H85 1.09, Si83 1.87"}, "loewdin_charges_e": {"Si83": 0.74, "C84": -0.77, "mean of all atoms": 0.04}, "homo_lumo_gap_eV": {"r²SCAN+rVV10": 8.06, "HSE06-D3(BJ)": 8.33}}, {"state": "the adsorbed complex", "is": "a minimum off the path, the lowest that was found with the gas whole, which may lie at another site", "energy_eV": -0.42, "lengths_Å": {"Si83–C84": 1.85, "H90–Ge4": 2.02, "Si83–Ge4": 3.36}, "bonded_neighbours_Å": {"Ge4": "Ge16 2.44, Ge7 2.45, Ge8 2.46", "Si83": "H88 1.48, H89 1.48, H90 1.53, C84 1.85", "C84": "H87 1.09, H86 1.09, H85 1.09, Si83 1.85", "H90": "Si83 1.53"}, "loewdin_charges_e": {"Ge4": 0.2, "Si83": 0.79, "C84": -0.76, "H90": -0.11, "mean of all atoms": 0.03}, "gap_eV": {"r²SCAN+rVV10": 1.31, "HSE06-D3(BJ)": 1.67}, "dipole_e_Å": 0.29}, {"state": "the path's start", "is": "a minimum", "energy_eV": -0.23, "lengths_Å": {"Si83–Ge8": 4.27, "C84–Ge4": 3.43, "Si83–C84": 1.87}}, {"state": "the saddle", "is": "a saddle", "energy_eV": 1.21, "lengths_Å": {"Si83–Ge8": 3.0, "C84–Ge4": 2.19, "Si83–C84": 2.29}, "angles_deg": {"C84–Si83–Ge8": 89, "Si83–C84–Ge4": 71}, "imaginary_wavenumber_per_cm": 284, "bonded_neighbours_Å": {"Ge4": "C84 2.19, Ge7 2.48, Ge8 2.51, Ge16 2.51, Si83 2.61", "Ge8": "Ge5 2.47, Ge20 2.49, Ge4 2.51", "Si83": "H89 1.48, H90 1.48, H88 1.49, C84 2.29, Ge4 2.61", "C84": "H87 1.09, H85 1.09, H86 1.09, Ge4 2.19, Si83 2.29"}, "loewdin_charges_e": {"Ge4": 0.18, "Ge8": -0.15, "Si83": 0.68, "C84": -0.65, "mean of all atoms": 0.03}, "gap_eV": {"r²SCAN+rVV10": 1.32, "HSE06-D3(BJ)": 1.68}, "dipole_e_Å": 0.17}, {"state": "the path's end", "is": "a minimum", "energy_eV": -1.51, "lengths_Å": {"Si83–Ge8": 2.39, "C84–Ge4": 1.97, "Si83–C84": 3.9}, "bonded_neighbours_Å": {"Ge4": "C84 1.97, Ge7 2.44, Ge8 2.44, Ge16 2.44", "Ge8": "Si83 2.39, Ge20 2.44, Ge4 2.44, Ge5 2.44", "Si83": "H90 1.48, H88 1.49, H89 1.49, Ge8 2.39", "C84": "H87 1.09, H85 1.09, H86 1.09, Ge4 1.97"}, "loewdin_charges_e": {"Ge4": 0.29, "Ge8": -0.05, "Si83": 0.41, "C84": -0.67, "mean of all atoms": 0.03}, "gap_eV": {"r²SCAN+rVV10": 2.1, "HSE06-D3(BJ)": 2.45}, "dipole_e_Å": 0.06}]}, "structures": {"about": "Positions in Å of the reacting groups and the atoms that hold them, with the vacuum along +z. The slab is periodic in its plane, so two bonded atoms may be printed a cell apart. The minima and saddles are r²SCAN+rVV10's.", "the path's start": "Ge4 2.23 4.64 14.84; Ge5 5.94 4.33 15.20; Ge7 0.04 5.67 15.14; Ge8 4.10 5.97 15.65; Ge16 2.03 2.83 13.23; Ge20 3.95 7.00 13.31; Si83 2.03 4.38 19.03; C84 1.93 2.96 17.81; H85 2.79 2.97 17.13; H86 1.93 1.99 18.32; H87 1.02 3.02 17.21; H88 0.95 4.25 20.05; H89 3.34 4.38 19.72; H90 1.86 5.67 18.33", "the saddle": "Ge4 2.14 4.53 15.09; Ge5 5.91 4.30 15.20; Ge7 -0.06 5.68 15.14; Ge8 4.13 5.98 15.54; Ge16 2.00 2.84 13.23; Ge20 4.01 7.03 13.29; Si83 2.12 5.16 17.62; C84 2.13 3.06 16.71; H85 2.87 2.45 16.18; H86 2.46 3.01 17.75; H87 1.13 2.63 16.65; H88 0.88 4.67 18.27; H89 3.31 4.91 18.46; H90 1.92 6.62 17.45", "the path's end": "Ge4 2.01 4.25 15.22; Ge5 5.98 4.27 15.18; Ge7 0.01 5.64 15.18; Ge8 3.99 5.68 15.22; Ge16 2.00 2.82 13.25; Ge20 4.00 7.09 13.24; Si83 3.86 6.70 17.38; C84 2.05 3.27 16.92; H85 3.02 2.78 17.04; H86 1.90 3.97 17.74; H87 1.26 2.51 16.95; H88 2.45 6.65 17.84; H89 4.68 5.87 18.30; H90 4.34 8.10 17.45"}, "run_times": ["relaxations with the learned potential PET-MAD and D3(BJ) (82 atoms): 18 s on 8 vCPUs (Intel Xeon).", "search for the step's paths with the learned potential PET-MAD and D3(BJ) (90 atoms): 1,960 s on 16 vCPUs (AMD EPYC).", "r²SCAN+rVV10 relaxation in our DFT code, with the learned potential PET-MAD choosing the steps, 4 runs (82 to 90 atoms): 101 to 131 s each on 16 vCPUs (AMD EPYC).", "r²SCAN+rVV10 single point in our DFT code, with a search for lower electronic states, 7 runs (82 to 90 atoms): 164 to 306 s each on 16 vCPUs (AMD EPYC, Intel Xeon).", "r²SCAN+rVV10 relaxation of a molecule in our DFT code, with the learned potential PET-MAD choosing the steps (8 atoms): 19 s on 8 vCPUs (AMD EPYC).", "r²SCAN+rVV10 single point of a molecule in our DFT code, with a search for lower electronic states (8 atoms): 18 s on 8 vCPUs (AMD EPYC).", "r²SCAN+rVV10 search for saddles and their ends in our DFT code, with the learned potential PET-MAD choosing the steps (90 atoms): 1,739 s on 16 vCPUs (AMD EPYC).", "rev-vdW-DF2 single point of a molecule in our DFT code, with a search for lower electronic states (8 atoms): 14 s on 8 vCPUs (AMD EPYC).", "RPBE single point of a molecule in our DFT code, with a search for lower electronic states (8 atoms): 9 s on 8 vCPUs (AMD EPYC).", "HSE06-D3(BJ) single point of a molecule in our DFT code, with a search for lower electronic states (8 atoms): 14 s on 8 vCPUs (AMD EPYC).", "rev-vdW-DF2 single point in our DFT code, with a search for lower electronic states (82 atoms): 182 s on 16 vCPUs (AMD EPYC).", "RPBE single point in our DFT code, with a search for lower electronic states (82 atoms): 160 s on 16 vCPUs (Intel Xeon).", "HSE06-D3(BJ) single point in our DFT code, with a search for lower electronic states (82 atoms): 23 s on one H200.", "rev-vdW-DF2 single points on 3 structures in our DFT code, with a search for lower electronic states (90 atoms): 366 s on 16 vCPUs (AMD EPYC).", "RPBE single points on 3 structures in our DFT code, with a search for lower electronic states (90 atoms): 313 s on 16 vCPUs (AMD EPYC).", "HSE06-D3(BJ) single points on 3 structures in our DFT code, with a search for lower electronic states (90 atoms): 83 s on one H100.", "r²SCAN+rVV10 force constants by finite differences in our DFT code, 4 runs (82 to 90 atoms): 974 to 2,587 s each on 16 vCPUs (AMD EPYC, Intel Xeon).", "r²SCAN+rVV10 force constants by finite differences in our DFT code (8 atoms): 98 s on 8 vCPUs (AMD EPYC).", "single points of a molecule or a capped cluster in HSE06-D3(BJ), ωB97M-V, r²SCAN+rVV10, in a triple-zeta basis, in our DFT code, 5 runs (8 to 26 atoms): 5 to 120 s each on 8 vCPUs (AMD EPYC, Intel Xeon).", "CCSD(T) of a molecule or a capped cluster in a triple-zeta basis, with MP2 in a quadruple-zeta one, in our DFT code, 4 runs (18 to 26 atoms): 76 to 860 s each on 32 vCPUs (AMD EPYC, Intel Xeon).", "CCSD(T) of a molecule or a capped cluster in a triple-zeta basis, with MP2 in a quadruple-zeta one, in our DFT code (8 atoms): 9 s on 8 vCPUs (AMD EPYC)."]}